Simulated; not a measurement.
{"formula": "NbVNiRh", "space_group": "Pmmm", "property": "magnetocrystalline anisotropy and orbital moments", "method": {"name": "r²SCAN with spin–orbit coupling, in the projected form, by second variation, summed by tetrahedra", "program": "dft", "known_error": "On 20 ferromagnetic metals in our tests, given their measured structures and orders, it had the measured easy direction for 16 and the anisotropy constant within a factor of two for 10, but another order can reverse its sign. r²SCAN has no unique form for spins that can tilt. On 60 random magnets with small cells, in the DFT code but with smearing, older PAW data and coarser k-meshes, the spin–orbit part in its multicollinear form, which we trust less, differed from the projected form's by a median of 21%, and had the other sign for 6. In the projected form, second variation came within 10% of self-consistent runs for 56 of the 58 of those that had both."}, "notes": ["The anisotropy is for 0 K, and includes the dipolar energy. We haven't tested the orbital moments against measurements.", "The remaining notes are on the crystal's structure and ground state.", "r²SCAN can give a metal moments that are too large, or that the real one lacks, and can choose the wrong order."], "caution": "Some of these results are doubtful; see the notes after them.", "values": {"anisotropy_constant_MJ_per_m3": 0.026, "anisotropy_energy_meV_per_magnetic_atom": 0.009, "easy_axis": "a", "hard_axis": "c", "direction_is_clear_of_the_k_point_error": true, "orbital_moments_μB": {"spins along a": {"V": -0.007}, "spins along b": {"V": -0.015}}}, "structure": {"cell": {"a": 3.808, "b": 3.794, "c": 3.816}, "sites": [["Nb", "1a", 0, 0, 0], ["V", "1d", 0.5, 0, 0.5], ["Ni", "1f", 0.5, 0.5, 0], ["Rh", "1g", 0, 0.5, 0.5]], "relaxed_in": "r²SCAN", "starting_structure": "a calculated one from the Alexandria database"}, "ground_state": {"method": "r²SCAN", "program": "dft", "energy_above_hull_meV_per_atom": 71, "magnetic_order": "antiferromagnetic"}, "notes_on_the_results": {"notes": ["In the calculated order, spins are opposed in 2/3 of the V–V pairs at 3.81 Å and in 2/3 at 5.38 Å. The real crystal's pattern can be another.", "Spin–orbit coupling is added to the collinear state by second variation. In r²SCAN the spin moments within atomic spheres are V ±1.08 μB.", "The easiest direction is a. Spins along b cost 0.0090 meV per magnetic atom more, and along c, the hardest, 0.0612. The barrier between the first two is K = 0.0263 MJ/m³, to within about 0.0126 from the k-points and how they are summed.", "In meV per magnetic atom, the energy along b less that along a is made of −0.0007 from spin–orbit coupling in second variation with smearing, +0.0034 from removing the smearing and +0.0064 from the dipolar fields between the atoms (without a sample's shape). Half the change in each element's spin–orbit energy is Nb −0.0178, V +0.0028, Ni +0.0171, Rh −0.0047. That splits what two elements cause together equally between them, and would add up to the first part if second order were exact. The shares leave out what removing the smearing adds, so they are at best a rough guide to which element causes the anisotropy.", "Orbital moments are means over a site's atoms, projected on orthogonalised (Löwdin) atomic orbitals, in second variation, and positive where parallel to the atom's spin.", "The elements' parts nearly cancel, so second variation may be far off a self-consistent result.", "The dipolar part is summed over the spin density of the run without spin–orbit coupling. It leaves out each atom's field on itself, taking an atom to be all the points that lie nearest to it. With touching spheres as the atoms, it would be +0.0063 meV per magnetic atom, in place of +0.0064.", "In its projected form, r²SCAN sees the spin density only along the direction that is being tested, so a tilt of the spins away from that direction has no exchange field.", "The finest k-mesh has 3,456 points. The directions' energies are summed on it by tetrahedra, which have no smearing but converge more slowly with the k-mesh. The density, the spin and orbital moments and the elements' shares have a Gaussian smearing of 0.1 eV. The PAW data and the cutoff, of 528 eV, are the defaults of the DFT code."]}, "run_times": {"this_property": ["r²SCAN single point (8 atoms, 432 k-points, spin-polarised): 30 s on 4 vCPUs (Intel Xeon).", "NumPy and SciPy, dipolar sum over the spin density: 4 s on 4 vCPUs (Intel Xeon).", "r²SCAN single point with force-theorem magnetic anisotropy, continued from the converged state (8 atoms, 432 k-points, 3,456-point k-mesh for the non-self-consistent bands, spin-polarised): 3.7 min on 4 vCPUs (Intel Xeon).", "Together these used 17 vCPU-minutes."]}}